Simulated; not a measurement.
{"series": "Ions by the loss of Cl from MCp2Cl2, in the gas", "what_changes": "the central atom, M", "about": "These values are gathered from the members' own records, and the series may have further members that aren't given here. A pair of members is compared in the methods that have both. The methods disagree on it if two put it in opposite orders, each by more than any stated margin, and it's otherwise too close to tell if one is within that margin. Signs are counted likewise. A percentage is null where the mean size is within the margin. Agreement between methods doesn't show that they're right.", "quantities": [{"quantity": "the threshold at 0 K of dissociative attachment, with the electron on what is lost, in eV", "methods_and_checks": ["A threshold is the least energy that an electron has to bring for the parts at rest, with no barrier or resonance calculated, and a negative one means that the step gives out energy. Single points in PySCF, in a triple-zeta basis with diffuse functions (quadruple zeta for CCSD(T)), on ωB97X-D3(BJ) structures, with a shared spin–orbit shift and, unless the value is vertical, zero-point energy. A member may never have been made. Each ion has the lowest form that any start reached. Other isomers weren't searched for, and may lie lower. Thresholds of attachment aren't checked against measurements."], "members": [{"member": "e⁻ + TiCp2Cl2 → TiCp2Cl + Cl⁻", "ωB97M-V": -0.63, "PBE0-D3(BJ)": -0.44, "r²SCAN-D4": -0.25, "B2GP-PLYP-D3(BJ)": 0.02}, {"member": "e⁻ + ZrCp2Cl2 → ZrCp2Cl + Cl⁻", "ωB97M-V": 0.78, "PBE0-D3(BJ)": 0.8, "r²SCAN-D4": 0.8, "B2GP-PLYP-D3(BJ)": 0.95}, {"member": "e⁻ + HfCp2Cl2 → HfCp2Cl + Cl⁻", "ωB97M-V": 1.08, "PBE0-D3(BJ)": 1.05, "r²SCAN-D4": 1.03, "B2GP-PLYP-D3(BJ)": 1.21}, {"member": "e⁻ + MoCp2Cl2 → MoCp2Cl + Cl⁻", "ωB97M-V": -0.76, "PBE0-D3(BJ)": -0.65, "r²SCAN-D4": -0.62, "B2GP-PLYP-D3(BJ)": -0.44}], "agreement": {"margin": 0.05, "all methods": {"on_each_member's_sign": {"agree": 3, "disagree": 0, "too_close_to_tell": 1}, "on_each_pair's_order": {"agree": 6, "disagree": 0}}, "PBE0-D3(BJ) against ωB97M-V": {"on_each_member's_sign": {"agree": 4, "disagree": 0}, "on_each_pair's_order": {"agree": 6, "disagree": 0}, "mean_difference": 0.0725, "mean_absolute_difference_as_percent_of_the_mean_size": 10.8, "mean_absolute_difference_in_changes_between_members_as_percent_of_their_mean_size": 10.8}, "r²SCAN-D4 against ωB97M-V": {"on_each_member's_sign": {"agree": 4, "disagree": 0}, "on_each_pair's_order": {"agree": 6, "disagree": 0}, "mean_difference": 0.122, "mean_absolute_difference_as_percent_of_the_mean_size": 18.2, "mean_absolute_difference_in_changes_between_members_as_percent_of_their_mean_size": 20.3}, "B2GP-PLYP-D3(BJ) against ωB97M-V": {"on_each_member's_sign": {"agree": 3, "disagree": 0, "too_close_to_tell": 1}, "on_each_pair's_order": {"agree": 6, "disagree": 0}, "mean_difference": 0.317, "mean_absolute_difference_as_percent_of_the_mean_size": 39.1, "mean_absolute_difference_in_changes_between_members_as_percent_of_their_mean_size": 24.7}}}, {"quantity": "the threshold at 0 K of dissociative ionisation, in eV", "methods_and_checks": ["A threshold is the least energy that an electron has to bring for the parts at rest, with no barrier or resonance calculated, and a negative one means that the step gives out energy. Single points in PySCF, in a triple-zeta basis with diffuse functions (quadruple zeta for CCSD(T)), on ωB97X-D3(BJ) structures, with a shared spin–orbit shift and, unless the value is vertical, zero-point energy. A member may never have been made. Each ion has the lowest form that any start reached. Other isomers weren't searched for, and may lie lower. The check that follows covers only the members that are marked as within it. On 16 measured thresholds of dissociative ionisation (of halomethanes, three hydrides and three carbonyls), ωB97M-V is off by a mean of 0.25 eV (2.1%), which passes the limit of 3% that was set beforehand, as do its trends."], "members": [{"member": "e⁻ + TiCp2Cl2 → TiCp2Cl⁺ + Cl + 2 e⁻", "ωB97M-V": 9.86, "PBE0-D3(BJ)": 9.84, "r²SCAN-D4": 9.97, "B2GP-PLYP-D3(BJ)": 9.94}, {"member": "e⁻ + ZrCp2Cl2 → ZrCp2Cl⁺ + Cl + 2 e⁻", "ωB97M-V": 10.47, "PBE0-D3(BJ)": 10.4, "r²SCAN-D4": 10.52, "B2GP-PLYP-D3(BJ)": 10.5}, {"member": "e⁻ + HfCp2Cl2 → HfCp2Cl⁺ + Cl + 2 e⁻", "ωB97M-V": 10.55, "PBE0-D3(BJ)": 10.48, "r²SCAN-D4": 10.6, "B2GP-PLYP-D3(BJ)": 10.58}, {"member": "e⁻ + MoCp2Cl2 → MoCp2Cl⁺ + Cl + 2 e⁻", "note": "The methods disagree on the spin of MoCp2Cl⁺: the triplet is lower in PBE0-D3(BJ) and r²SCAN-D4, by up to 0.03 eV. The relaxed MoCp2Cl⁺ is taken as the singlet in every method.", "ωB97M-V": 9.11, "PBE0-D3(BJ)": 9.12, "r²SCAN-D4": 9.17, "B2GP-PLYP-D3(BJ)": 9.14}], "agreement": {"margin": 0.05, "all methods": {"on_each_member's_sign": {"agree": 4, "disagree": 0}, "on_each_pair's_order": {"agree": 6, "disagree": 0}}, "PBE0-D3(BJ) against ωB97M-V": {"on_each_member's_sign": {"agree": 4, "disagree": 0}, "on_each_pair's_order": {"agree": 6, "disagree": 0}, "mean_difference": -0.0375, "mean_absolute_difference_as_percent_of_the_mean_size": 0.4, "mean_absolute_difference_in_changes_between_members_as_percent_of_their_mean_size": 5.9}, "r²SCAN-D4 against ωB97M-V": {"on_each_member's_sign": {"agree": 4, "disagree": 0}, "on_each_pair's_order": {"agree": 6, "disagree": 0}, "mean_difference": 0.0675, "mean_absolute_difference_as_percent_of_the_mean_size": 0.7, "mean_absolute_difference_in_changes_between_members_as_percent_of_their_mean_size": 3.9}, "B2GP-PLYP-D3(BJ) against ωB97M-V": {"on_each_member's_sign": {"agree": 4, "disagree": 0}, "on_each_pair's_order": {"agree": 6, "disagree": 0}, "mean_difference": 0.0425, "mean_absolute_difference_as_percent_of_the_mean_size": 0.4, "mean_absolute_difference_in_changes_between_members_as_percent_of_their_mean_size": 3.0}}}, {"quantity": "the threshold at 0 K of dissociative attachment, with the electron on what remains, in eV", "methods_and_checks": ["A threshold is the least energy that an electron has to bring for the parts at rest, with no barrier or resonance calculated, and a negative one means that the step gives out energy. Single points in PySCF, in a triple-zeta basis with diffuse functions (quadruple zeta for CCSD(T)), on ωB97X-D3(BJ) structures, with a shared spin–orbit shift and, unless the value is vertical, zero-point energy. A member may never have been made. Each ion has the lowest form that any start reached. Other isomers weren't searched for, and may lie lower. Thresholds of attachment aren't checked against measurements."], "members": [{"member": "e⁻ + TiCp2Cl2 → TiCp2Cl⁻ + Cl", "ωB97M-V": 2.11, "PBE0-D3(BJ)": 2.3, "r²SCAN-D4": 2.56, "B2GP-PLYP-D3(BJ)": 2.93}, {"member": "e⁻ + ZrCp2Cl2 → ZrCp2Cl⁻ + Cl", "note": "The methods disagree on the spin of ZrCp2Cl⁻: the triplet is lower in PBE0-D3(BJ) and r²SCAN-D4, by up to 0.03 eV. The relaxed ZrCp2Cl⁻ is taken as the singlet in every method.", "ωB97M-V": 3.88, "PBE0-D3(BJ)": 3.87, "r²SCAN-D4": 3.89, "B2GP-PLYP-D3(BJ)": 3.91}, {"member": "e⁻ + HfCp2Cl2 → HfCp2Cl⁻ + Cl", "ωB97M-V": 4.28, "PBE0-D3(BJ)": 4.18, "r²SCAN-D4": 4.16, "B2GP-PLYP-D3(BJ)": 4.24}, {"member": "e⁻ + MoCp2Cl2 → MoCp2Cl⁻ + Cl", "ωB97M-V": 1.79, "PBE0-D3(BJ)": 1.84, "r²SCAN-D4": 1.91, "B2GP-PLYP-D3(BJ)": 1.87}], "agreement": {"margin": 0.05, "all methods": {"on_each_member's_sign": {"agree": 4, "disagree": 0}, "on_each_pair's_order": {"agree": 6, "disagree": 0}}, "PBE0-D3(BJ) against ωB97M-V": {"on_each_member's_sign": {"agree": 4, "disagree": 0}, "on_each_pair's_order": {"agree": 6, "disagree": 0}, "mean_difference": 0.0325, "mean_absolute_difference_as_percent_of_the_mean_size": 2.9, "mean_absolute_difference_in_changes_between_members_as_percent_of_their_mean_size": 10.1}, "r²SCAN-D4 against ωB97M-V": {"on_each_member's_sign": {"agree": 4, "disagree": 0}, "on_each_pair's_order": {"agree": 6, "disagree": 0}, "mean_difference": 0.115, "mean_absolute_difference_as_percent_of_the_mean_size": 5.8, "mean_absolute_difference_in_changes_between_members_as_percent_of_their_mean_size": 19.7}, "B2GP-PLYP-D3(BJ) against ωB97M-V": {"on_each_member's_sign": {"agree": 4, "disagree": 0}, "on_each_pair's_order": {"agree": 6, "disagree": 0}, "mean_difference": 0.223, "mean_absolute_difference_as_percent_of_the_mean_size": 8.0, "mean_absolute_difference_in_changes_between_members_as_percent_of_their_mean_size": 28.5}}}]}